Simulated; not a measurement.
{"material": "amorphous Al₀.₇Ta₀.₃O₁.₃₁N₀.₃₃ on GaN", "family": "amorphous insulators on GaN and silicon carbide", "design": {"channel": "GaN", "host": "Al", "guest": "Ta", "share": 0.3, "nitrogen": 0.2}, "what": "one periodic stack of amorphous Al₀.₇Ta₀.₃O₁.₃₁N₀.₃₃ and GaN(0001), with two interfaces", "formula": "Al33Ga120Ta14H18N137O68", "method": "Quenched from the melt with the learned potential PET-MAD, and partly relaxed in r²SCAN with the channel's inner planes held. The barriers use this stack's line-up, HSE06 edges for the channel, and dielectric-dependent PBE0 edges for the vibrating glass. The channel is two mirrored halves, whose backs are capped with hydrogen and face each other across a gap.", "check_against_measurements": {"summary": "Barriers for holes were compared with 18 photoemission values from three groups, mostly of simple oxides on GaN. A change of insulator within one group's values was 0.63 eV off, against 1.03 eV for predicting no change, but among the metal oxides alone it was hardly better than predicting no change. Barriers for electrons failed the same check (1.6 eV off, no better than no change), and oxynitrides, the interface's own dipole and the other properties are unchecked.", "properties": {"barrier for holes": {"bar": "missed, with an error in a change of 0.63 eV, where 0.5 was allowed and predicting no change gives 1.03", "least_change_taken_as_resolved": "0.65 eV"}}, "failed": {"barrier for electrons": "an error in a change of 1.63 eV, against a bar of 0.50 and 1.60 for predicting no change"}}, "known_limit": "Against 12 measured cases on GaN and SiC, ten of this method's conduction edges were within about 0.8 eV, as often high as low. MgO's was about 3 eV too low, and that of an oxide of Al and Ti 1.5 eV too high. So a change in the barrier for electrons between insulators was no better than predicting none.", "caveats": ["By our own rule, a cell is partly crystallised if its cations' strongest Bragg peak is over half a perfect crystal's. Glassy ones have 0.15 to 0.4 of it, and some lie between.", "The hybrid's gaps of these glasses can miss those of real films by about 2 eV either way. Silica's is 9.9 eV against a measured 8.9 (Afanas'ev and Stesmans, 2000), and MgO's barriers on GaN are 2.3 eV for holes and 0.1 for electrons, against a measured 1.2 and 2.8 (Supardan and colleagues, 2019)."], "against_photoemission": "This very pair wasn't compared. In the check's Al₂O₃ on GaN, the insulator's conduction edge over the channel's valence edge is 0.13 eV above the median of 3 series of measurements (whose values span 0.8 eV), and the barrier for holes is within 0.1 eV of the median of 2 series of measurements (whose values span 0.8 eV). Nitrogen moves the valence edge, and this design may miss by another amount.", "quench_ps": 13.8, "partly_crystallised": false, "strongest_bragg_peak_of_the_cations": 0.251, "barriers_ev": {"electrons": 1.761, "holes": 0.511}, "r2scan_gap_at_one_k_point_ev": 1.575, "largest_force_left_ev_angstrom": 0.06, "structure_from_learned_potential": {"lattice_angstrom": [[9.567, 5.524, 0.0], [-9.567, 5.524, 0.0], [0.0, 0.0, 46.081]], "sites_fractional": [["Ga", 0.0119, 0.5089, 0.6055], ["Ga", 0.1718, 0.8379, 0.6082], ["Ga", 0.0023, 0.0029, 0.6079], ["Ga", 0.1745, 0.3403, 0.6087], ["Ga", 0.3412, 0.6771, 0.6083], ["Ga", 0.3349, 0.1686, 0.6108], ["Ga", 0.5045, 0.5037, 0.612], ["Ga", 0.6699, 0.8369, 0.609], ["Ga", 0.5097, 0.0091, 0.6089], ["Ga", 0.6785, 0.3394, 0.6099], ["Ga", 0.8356, 0.6685, 0.6089], ["Ga", 0.8392, 0.1703, 0.6096], ["N", 0.176, 0.6764, 0.5931], ["N", 0.3397, 0.0065, 0.5959], ["N", 0.1713, 0.1713, 0.5952], ["N", 0.3406, 0.5072, 0.5958], ["N", 0.5073, 0.8417, 0.5943], ["N", 0.5051, 0.3353, 0.5975], ["N", 0.6684, 0.6675, 0.5952], ["N", 0.837, 0.0031, 0.5945], ["N", 0.6752, 0.1734, 0.5946], ["N", 0.8406, 0.5058, 0.5943], ["N", 0.0026, 0.8353, 0.595], ["N", 0.0069, 0.3373, 0.5949], ["Ga", 0.1684, 0.6684, 0.5516], ["Ga", 0.3346, 0.0013, 0.553], ["Ga", 0.1675, 0.1673, 0.5527], ["Ga", 0.3348, 0.5013, 0.553], ["Ga", 0.5012, 0.8346, 0.5524], ["Ga", 0.5008, 0.3337, 0.5538], ["Ga", 0.6665, 0.6664, 0.5529], ["Ga", 0.8333, 0.0002, 0.5525], ["Ga", 0.668, 0.1676, 0.5526], ["Ga", 0.8335, 0.5006, 0.5523], ["Ga", 0.9999, 0.8329, 0.5525], ["Ga", 0.0006, 0.333, 0.5524], ["N", 0.0, 0.5, 0.5386], ["N", 0.1667, 0.8333, 0.5386], ["N", 0.0, 0.0, 0.5386], ["N", 0.1667, 0.3333, 0.5386], ["N", 0.3333, 0.6667, 0.5386], ["N", 0.3333, 0.1667, 0.5386], ["N", 0.5, 0.5, 0.5386], ["N", 0.6667, 0.8333, 0.5386], ["N", 0.5, 0.0, 0.5386], ["N", 0.6667, 0.3333, 0.5386], ["N", 0.8333, 0.6667, 0.5386], ["N", 0.8333, 0.1667, 0.5386], ["Ga", 0.0, 0.5, 0.4962], ["Ga", 0.1667, 0.8333, 0.4962], ["Ga", 0.0, 0.0, 0.4962], ["Ga", 0.1667, 0.3333, 0.4962], ["Ga", 0.3333, 0.6667, 0.4962], ["Ga", 0.3333, 0.1667, 0.4962], ["Ga", 0.5, 0.5, 0.4962], ["Ga", 0.6667, 0.8333, 0.4962], ["Ga", 0.5, 0.0, 0.4962], ["Ga", 0.6667, 0.3333, 0.4962], ["Ga", 0.8333, 0.6667, 0.4962], ["Ga", 0.8333, 0.1667, 0.4962], ["N", 0.1667, 0.6667, 0.4823], ["N", 0.3333, 1.0, 0.4823], ["N", 0.1667, 0.1667, 0.4823], ["N", 0.3333, 0.5, 0.4823], ["N", 0.5, 0.8333, 0.4823], ["N", 0.5, 0.3333, 0.4823], ["N", 0.6667, 0.6667, 0.4823], ["N", 0.8333, 1.0, 0.4823], ["N", 0.6667, 0.1667, 0.4823], ["N", 0.8333, 0.5, 0.4823], ["N", 0.0, 0.8333, 0.4823], ["N", 1.0, 0.3333, 0.4823], ["Ga", 0.1667, 0.6667, 0.4398], ["Ga", 0.3333, 1.0, 0.4398], ["Ga", 0.1667, 0.1667, 0.4398], ["Ga", 0.3333, 0.5, 0.4398], ["Ga", 0.5, 0.8333, 0.4398], ["Ga", 0.5, 0.3333, 0.4398], ["Ga", 0.6667, 0.6667, 0.4398], ["Ga", 0.8333, 1.0, 0.4398], ["Ga", 0.6667, 0.1667, 0.4398], ["Ga", 0.8333, 0.5, 0.4398], ["Ga", 0.0, 0.8333, 0.4398], ["Ga", 1.0, 0.3333, 0.4398], ["N", 0.0, 0.5, 0.4259], ["N", 0.1667, 0.8333, 0.4259], ["N", 0.0, 0.0, 0.4259], ["N", 0.1667, 0.3333, 0.4259], ["N", 0.3333, 0.6667, 0.4259], ["N", 0.3333, 0.1667, 0.4259], ["N", 0.5, 0.5, 0.4259], ["N", 0.6667, 0.8333, 0.4259], ["N", 0.5, 0.0, 0.4259], ["N", 0.6667, 0.3333, 0.4259], ["N", 0.8333, 0.6667, 0.4259], ["N", 0.8333, 0.1667, 0.4259], ["Ga", 0.0, 0.5, 0.3834], ["Ga", 0.1667, 0.8333, 0.3834], ["Ga", 0.0, 0.0, 0.3834], ["Ga", 0.1667, 0.3333, 0.3834], ["Ga", 0.3333, 0.6667, 0.3834], ["Ga", 0.3333, 0.1667, 0.3834], ["Ga", 0.5, 0.5, 0.3834], ["Ga", 0.6667, 0.8333, 0.3834], ["Ga", 0.5, 0.0, 0.3834], ["Ga", 0.6667, 0.3333, 0.3834], ["Ga", 0.8333, 0.6667, 0.3834], ["Ga", 0.8333, 0.1667, 0.3834], ["N", 0.1667, 0.6667, 0.3695], ["N", 0.3333, 1.0, 0.3695], ["N", 0.1667, 0.1667, 0.3695], ["N", 0.3333, 0.5, 0.3695], ["N", 0.5, 0.8333, 0.3695], ["N", 0.5, 0.3333, 0.3695], ["N", 0.6667, 0.6667, 0.3695], ["N", 0.8333, 1.0, 0.3695], ["N", 0.6667, 0.1667, 0.3695], ["N", 0.8333, 0.5, 0.3695], ["N", 0.0, 0.8333, 0.3695], ["N", 1.0, 0.3333, 0.3695], ["H", 0.3333, 1.0, 0.3474], ["H", 0.1667, 0.1667, 0.3474], ["H", 0.3333, 0.5, 0.3474], ["H", 0.5, 0.8333, 0.3474], ["H", 0.6667, 0.6667, 0.3474], ["H", 0.6667, 0.1667, 0.3474], ["H", 0.8333, 0.5, 0.3474], ["H", 0.0, 0.8333, 0.3474], ["H", 1.0, 0.3333, 0.3474], ["Ga", 0.0057, 0.5043, 0.0021], ["Ga", 0.1695, 0.8433, 0.9975], ["Ga", 0.0037, 0.0077, 0.0024], ["Ga", 0.1675, 0.3367, 0.003], ["Ga", 0.3349, 0.6685, 0.9983], ["Ga", 0.3328, 0.1733, 0.0044], ["Ga", 0.5043, 0.5056, 0.9969], ["Ga", 0.6724, 0.8354, 0.0012], ["Ga", 0.499, 0.0054, 0.0003], ["Ga", 0.6705, 0.336, 0.0003], ["Ga", 0.8363, 0.6663, 0.0012], ["Ga", 0.8296, 0.1669, 0.0003], ["N", 0.1703, 0.6764, 0.0132], ["N", 0.3324, 0.0025, 0.0148], ["N", 0.1661, 0.1716, 0.0171], ["N", 0.3395, 0.5038, 0.0139], ["N", 0.503, 0.8373, 0.0119], ["N", 0.5067, 0.3415, 0.0132], ["N", 0.6692, 0.667, 0.0139], ["N", 0.8341, 0.0043, 0.0149], ["N", 0.6665, 0.1692, 0.0144], ["N", 0.8366, 0.5014, 0.0145], ["N", 0.001, 0.8365, 0.013], ["N", 0.9963, 0.3331, 0.0146], ["Ga", 0.168, 0.669, 0.0558], ["Ga", 0.3327, 0.9992, 0.0567], ["Ga", 0.1663, 0.1672, 0.0581], ["Ga", 0.3354, 0.5011, 0.0561], ["Ga", 0.5001, 0.8336, 0.0556], ["Ga", 0.5019, 0.3359, 0.0561], ["Ga", 0.6664, 0.6659, 0.0563], ["Ga", 0.8333, 0.0007, 0.0569], ["Ga", 0.6667, 0.1669, 0.0566], ["Ga", 0.8336, 0.4999, 0.0568], ["Ga", 0.0009, 0.8336, 0.0561], ["Ga", 0.999, 0.3327, 0.0569], ["N", 0.0, 0.5, 0.0703], ["N", 0.1667, 0.8333, 0.0703], ["N", 0.0, 0.0, 0.0703], ["N", 0.1667, 0.3333, 0.0703], ["N", 0.3333, 0.6667, 0.0703], ["N", 0.3333, 0.1667, 0.0703], ["N", 0.5, 0.5, 0.0703], ["N", 0.6667, 0.8333, 0.0703], ["N", 0.5, 0.0, 0.0703], ["N", 0.6667, 0.3333, 0.0703], ["N", 0.8333, 0.6667, 0.0703], ["N", 0.8333, 0.1667, 0.0703], ["Ga", 0.0, 0.5, 0.1127], ["Ga", 0.1667, 0.8333, 0.1127], ["Ga", 0.0, 0.0, 0.1127], ["Ga", 0.1667, 0.3333, 0.1127], ["Ga", 0.3333, 0.6667, 0.1127], ["Ga", 0.3333, 0.1667, 0.1127], ["Ga", 0.5, 0.5, 0.1127], ["Ga", 0.6667, 0.8333, 0.1127], ["Ga", 0.5, 0.0, 0.1127], ["Ga", 0.6667, 0.3333, 0.1127], ["Ga", 0.8333, 0.6667, 0.1127], ["Ga", 0.8333, 0.1667, 0.1127], ["N", 0.1667, 0.6667, 0.1266], ["N", 0.3333, 1.0, 0.1266], ["N", 0.1667, 0.1667, 0.1266], ["N", 0.3333, 0.5, 0.1266], ["N", 0.5, 0.8333, 0.1266], ["N", 0.5, 0.3333, 0.1266], ["N", 0.6667, 0.6667, 0.1266], ["N", 0.8333, 1.0, 0.1266], ["N", 0.6667, 0.1667, 0.1266], ["N", 0.8333, 0.5, 0.1266], ["N", 0.0, 0.8333, 0.1266], ["N", 1.0, 0.3333, 0.1266], ["Ga", 0.1667, 0.6667, 0.1691], ["Ga", 0.3333, 1.0, 0.1691], ["Ga", 0.1667, 0.1667, 0.1691], ["Ga", 0.3333, 0.5, 0.1691], ["Ga", 0.5, 0.8333, 0.1691], ["Ga", 0.5, 0.3333, 0.1691], ["Ga", 0.6667, 0.6667, 0.1691], ["Ga", 0.8333, 1.0, 0.1691], ["Ga", 0.6667, 0.1667, 0.1691], ["Ga", 0.8333, 0.5, 0.1691], ["Ga", 0.0, 0.8333, 0.1691], ["Ga", 1.0, 0.3333, 0.1691], ["N", 0.0, 0.5, 0.183], ["N", 0.1667, 0.8333, 0.183], ["N", 0.0, 0.0, 0.183], ["N", 0.1667, 0.3333, 0.183], ["N", 0.3333, 0.6667, 0.183], ["N", 0.3333, 0.1667, 0.183], ["N", 0.5, 0.5, 0.183], ["N", 0.6667, 0.8333, 0.183], ["N", 0.5, 0.0, 0.183], ["N", 0.6667, 0.3333, 0.183], ["N", 0.8333, 0.6667, 0.183], ["N", 0.8333, 0.1667, 0.183], ["Ga", 0.0, 0.5, 0.2254], ["Ga", 0.1667, 0.8333, 0.2254], ["Ga", 0.0, 0.0, 0.2254], ["Ga", 0.1667, 0.3333, 0.2254], ["Ga", 0.3333, 0.6667, 0.2254], ["Ga", 0.3333, 0.1667, 0.2254], ["Ga", 0.5, 0.5, 0.2254], ["Ga", 0.6667, 0.8333, 0.2254], ["Ga", 0.5, 0.0, 0.2254], ["Ga", 0.6667, 0.3333, 0.2254], ["Ga", 0.8333, 0.6667, 0.2254], ["Ga", 0.8333, 0.1667, 0.2254], ["N", 0.1667, 0.6667, 0.2393], ["N", 0.3333, 1.0, 0.2393], ["N", 0.1667, 0.1667, 0.2393], ["N", 0.3333, 0.5, 0.2393], ["N", 0.5, 0.8333, 0.2393], ["N", 0.5, 0.3333, 0.2393], ["N", 0.6667, 0.6667, 0.2393], ["N", 0.8333, 1.0, 0.2393], ["N", 0.6667, 0.1667, 0.2393], ["N", 0.8333, 0.5, 0.2393], ["N", 0.0, 0.8333, 0.2393], ["N", 1.0, 0.3333, 0.2393], ["H", 0.3333, 1.0, 0.2615], ["H", 0.1667, 0.1667, 0.2615], ["H", 0.3333, 0.5, 0.2615], ["H", 0.5, 0.8333, 0.2615], ["H", 0.6667, 0.6667, 0.2615], ["H", 0.6667, 0.1667, 0.2615], ["H", 0.8333, 0.5, 0.2615], ["H", 0.0, 0.8333, 0.2615], ["H", 1.0, 0.3333, 0.2615], ["N", 0.3363, 0.8225, 0.6958], ["O", 0.5317, 0.6832, 0.7924], ["N", 0.4966, 0.4953, 0.6542], ["O", 0.6557, 0.6379, 0.9075], ["Al", 0.3379, 0.0648, 0.9452], ["O", 0.0125, 0.645, 0.6889], ["O", 0.0083, 0.4975, 0.9613], ["O", 0.9064, 0.5449, 0.8511], ["N", 0.6697, 0.8313, 0.65], ["O", 0.2766, 0.5161, 0.8287], ["O", 0.4873, 0.0508, 0.9621], ["Ta", 0.6804, 0.4011, 0.7231], ["Al", 0.3214, 0.0523, 0.8319], ["O", 0.9358, 0.7876, 0.8677], ["Al", 0.1131, 0.0534, 0.7795], ["N", 0.9098, 0.9783, 0.7962], ["Al", 0.4749, 0.4867, 0.9215], ["Ta", 0.0165, 0.3035, 0.6734], ["O", 0.697, 0.5531, 0.7018], ["Al", 0.5524, 0.5478, 0.8704], ["O", 0.0555, 0.8613, 0.779], ["Al", 0.7016, 0.1906, 0.6715], ["O", 0.4699, 0.1646, 0.9196], ["O", 0.9995, 0.586, 0.7954], ["Al", 0.6269, 0.1792, 0.939], ["O", 0.8927, 0.3689, 0.6882], ["O", 0.5162, 0.3878, 0.891], ["O", 0.9995, 0.9908, 0.6484], ["O", 0.2928, 0.7733, 0.7928], ["O", 0.5365, 0.3651, 0.7483], ["O", 0.8218, 0.8478, 0.6913], ["O", 0.1593, 0.4713, 0.9101], ["O", 0.8065, 0.6314, 0.6495], ["O", 0.9872, 0.035, 0.7438], ["O", 0.8372, 0.6344, 0.96], ["O", 0.0727, 0.2633, 0.8177], ["O", 0.5158, 0.7093, 0.6954], ["Al", 0.732, 0.6958, 0.9421], ["Ta", 0.903, 0.1002, 0.824], ["Ta", 0.231, 0.4957, 0.8723], ["O", 0.7777, 0.1189, 0.9595], ["Al", 0.3518, 0.6414, 0.7159], ["O", 0.4839, 0.4557, 0.8356], ["O", 0.6637, 0.0226, 0.693], ["Al", 0.5496, 0.2362, 0.8848], ["N", 0.7128, 0.2305, 0.9032], ["N", 0.1335, 0.4919, 0.7654], ["O", 0.6199, 0.2473, 0.6999], ["O", 0.1902, 0.3489, 0.6504], ["Al", 0.313, 0.2284, 0.8918], ["Ta", 0.8461, 0.0135, 0.9388], ["O", 0.3082, 0.6348, 0.9603], ["O", 0.3822, 0.145, 0.8659], ["N", 0.4031, 0.5401, 0.7426], ["O", 0.149, 0.3363, 0.9635], ["Ta", 0.2736, 0.3159, 0.8245], ["Al", 0.0281, 0.1958, 0.8809], ["Al", 0.2411, 0.8862, 0.7196], ["Al", 0.0781, 0.8908, 0.9259], ["Al", 0.8434, 0.5345, 0.8146], ["Al", 0.0413, 0.564, 0.7191], ["Al", 0.6098, 0.6231, 0.8174], ["O", 0.734, 0.9355, 0.907], ["O", 0.1766, 0.6317, 0.8658], ["O", 0.1821, 0.8982, 0.9578], ["Al", 0.1423, 0.1386, 0.7183], ["O", 0.2937, 0.1589, 0.652], ["N", 0.9141, 0.031, 0.8616], ["N", 0.8564, 0.1634, 0.6506], ["O", 0.5455, 0.036, 0.6488], ["O", 0.6447, 0.9838, 0.7691], ["Al", 0.653, 0.2028, 0.8204], ["O", 0.3067, 0.297, 0.7051], ["O", 0.2313, 0.1811, 0.7533], ["N", 0.1271, 0.9622, 0.706], ["N", 0.7672, 0.6351, 0.8038], ["O", 0.2002, 0.8767, 0.841], ["Al", 0.1445, 0.9841, 0.6652], ["Al", 0.1716, 0.2023, 0.9444], ["Al", 0.8544, 0.9968, 0.6682], ["O", 0.1979, 0.0718, 0.9173], ["O", 0.175, 0.5358, 0.7016], ["O", 0.8892, 0.2029, 0.7688], ["Al", 0.1231, 0.7402, 0.7785], ["O", 0.7101, 0.3405, 0.9598], ["Ta", 0.6569, 0.6626, 0.6701], ["O", 0.3252, 0.3982, 0.7862], ["O", 0.9831, 0.3263, 0.87], ["O", 0.0158, 0.0499, 0.9634], ["O", 0.892, 0.5105, 0.9084], ["Al", 0.5741, 0.7045, 0.7537], ["O", 0.7771, 0.3555, 0.8015], ["O", 0.8997, 0.8503, 0.923], ["O", 0.6649, 0.297, 0.853], ["O", 0.34, 0.7235, 0.6467], ["O", 0.1258, 0.7958, 0.9031], ["N", 0.213, 0.2918, 0.8684], ["Ta", 0.8431, 0.3737, 0.8791], ["Ta", 0.8027, 0.8385, 0.8781], ["Ta", 0.0781, 0.7337, 0.8653], ["N", 0.2365, 0.134, 0.8125], ["Al", 0.9189, 0.8778, 0.7223], ["O", 0.3725, 0.9846, 0.7479], ["Al", 0.8607, 0.4951, 0.9456], ["O", 0.0098, 0.161, 0.9183], ["N", 0.6603, 0.7205, 0.8527], ["Al", 0.8633, 0.796, 0.7842], ["Ta", 0.3139, 0.5706, 0.7812], ["O", 0.4273, 0.7588, 0.7513], ["N", 0.0114, 0.164, 0.6957], ["O", 0.7341, 0.3479, 0.6483], ["O", 0.7311, 0.8363, 0.9627], ["Al", 0.1828, 0.7023, 0.6668], ["Al", 0.1606, 0.4908, 0.9471], ["O", 0.1689, 0.8492, 0.6488], ["Ta", 0.4566, 0.9291, 0.7745], ["N", 0.7666, 0.8055, 0.7508], ["Al", 0.3339, 0.3305, 0.6672], ["O", 0.1321, 0.727, 0.7403], ["O", 0.3069, 0.1818, 0.9659], ["Ta", 0.511, 0.8716, 0.6744], ["O", 0.0411, 0.5411, 0.645], ["N", 0.8669, 0.4505, 0.7407], ["O", 0.4765, 0.0685, 0.8102], ["O", 0.4129, 0.5591, 0.8888], ["Al", 0.8833, 0.5121, 0.664], ["O", 0.7415, 0.1134, 0.8263], ["Al", 0.3695, 0.356, 0.7447], ["O", 0.3147, 0.3309, 0.9233], ["Al", 0.8255, 0.0131, 0.762], ["Ta", 0.9346, 0.3901, 0.7722], ["O", 0.5515, 0.5454, 0.957]]}, "structure_after_r2scan": {"lattice_angstrom": [[9.567, 5.524, 0.0], [-9.567, 5.524, 0.0], [0.0, 0.0, 46.081]], "sites_fractional": [["Ga", 0.0029, 0.5055, 0.6062], ["Ga", 0.1645, 0.835, 0.6071], ["Ga", 0.9938, 0.9986, 0.6089], ["Ga", 0.168, 0.3361, 0.609], ["Ga", 0.3336, 0.6718, 0.6074], ["Ga", 0.328, 0.1635, 0.6108], ["Ga", 0.4986, 0.4977, 0.6122], ["Ga", 0.6634, 0.8306, 0.6065], ["Ga", 0.5029, 0.0033, 0.6077], ["Ga", 0.6728, 0.3345, 0.6103], ["Ga", 0.8297, 0.6645, 0.6084], ["Ga", 0.8354, 0.1683, 0.6096], ["N", 0.1688, 0.6722, 0.593], ["N", 0.3339, 0.0028, 0.5955], ["N", 0.1642, 0.1669, 0.5955], ["N", 0.3346, 0.5025, 0.596], ["N", 0.4998, 0.8363, 0.5936], ["N", 0.4991, 0.3298, 0.5975], ["N", 0.6623, 0.6609, 0.5943], ["N", 0.8313, 0.0005, 0.5944], ["N", 0.67, 0.1688, 0.5945], ["N", 0.8331, 0.501, 0.594], ["N", 0.996, 0.833, 0.5947], ["N", 0.0026, 0.3358, 0.5951], ["Ga", 0.1672, 0.6676, 0.5516], ["Ga", 0.3339, 0.0011, 0.5528], ["Ga", 0.1664, 0.1666, 0.553], ["Ga", 0.3342, 0.5004, 0.5531], ["Ga", 0.5, 0.834, 0.552], ["Ga", 0.5002, 0.333, 0.554], ["Ga", 0.6657, 0.6649, 0.5525], ["Ga", 0.8334, 0.0005, 0.5525], ["Ga", 0.6677, 0.1675, 0.5527], ["Ga", 0.8326, 0.5, 0.5523], ["Ga", 0.9987, 0.833, 0.5525], ["Ga", 0.0003, 0.3332, 0.5527], ["N", 0.0, 0.5, 0.5386], ["N", 0.1667, 0.8333, 0.5386], ["N", 0.0, 0.0, 0.5386], ["N", 0.1667, 0.3333, 0.5386], ["N", 0.3333, 0.6667, 0.5386], ["N", 0.3333, 0.1667, 0.5386], ["N", 0.5, 0.5, 0.5386], ["N", 0.6667, 0.8333, 0.5386], ["N", 0.5, 0.0, 0.5386], ["N", 0.6667, 0.3333, 0.5386], ["N", 0.8333, 0.6667, 0.5386], ["N", 0.8333, 0.1667, 0.5386], ["Ga", 0.0, 0.5, 0.4962], ["Ga", 0.1667, 0.8333, 0.4962], ["Ga", 0.0, 0.0, 0.4962], ["Ga", 0.1667, 0.3333, 0.4962], ["Ga", 0.3333, 0.6667, 0.4962], ["Ga", 0.3333, 0.1667, 0.4962], ["Ga", 0.5, 0.5, 0.4962], ["Ga", 0.6667, 0.8333, 0.4962], ["Ga", 0.5, 0.0, 0.4962], ["Ga", 0.6667, 0.3333, 0.4962], ["Ga", 0.8333, 0.6667, 0.4962], ["Ga", 0.8333, 0.1667, 0.4962], ["N", 0.1667, 0.6667, 0.4823], ["N", 0.3333, 1.0, 0.4823], ["N", 0.1667, 0.1667, 0.4823], ["N", 0.3333, 0.5, 0.4823], ["N", 0.5, 0.8333, 0.4823], ["N", 0.5, 0.3333, 0.4823], ["N", 0.6667, 0.6667, 0.4823], ["N", 0.8333, 1.0, 0.4823], ["N", 0.6667, 0.1667, 0.4823], ["N", 0.8333, 0.5, 0.4823], ["N", 0.0, 0.8333, 0.4823], ["N", 1.0, 0.3333, 0.4823], ["Ga", 0.1667, 0.6667, 0.4398], ["Ga", 0.3333, 1.0, 0.4398], ["Ga", 0.1667, 0.1667, 0.4398], ["Ga", 0.3333, 0.5, 0.4398], ["Ga", 0.5, 0.8333, 0.4398], ["Ga", 0.5, 0.3333, 0.4398], ["Ga", 0.6667, 0.6667, 0.4398], ["Ga", 0.8333, 1.0, 0.4398], ["Ga", 0.6667, 0.1667, 0.4398], ["Ga", 0.8333, 0.5, 0.4398], ["Ga", 0.0, 0.8333, 0.4398], ["Ga", 1.0, 0.3333, 0.4398], ["N", 0.0, 0.5, 0.4259], ["N", 0.1667, 0.8333, 0.4259], ["N", 0.0, 0.0, 0.4259], ["N", 0.1667, 0.3333, 0.4259], ["N", 0.3333, 0.6667, 0.4259], ["N", 0.3333, 0.1667, 0.4259], ["N", 0.5, 0.5, 0.4259], ["N", 0.6667, 0.8333, 0.4259], ["N", 0.5, 0.0, 0.4259], ["N", 0.6667, 0.3333, 0.4259], ["N", 0.8333, 0.6667, 0.4259], ["N", 0.8333, 0.1667, 0.4259], ["Ga", 0.0, 0.5, 0.3834], ["Ga", 0.1667, 0.8333, 0.3834], ["Ga", 0.0, 0.0, 0.3834], ["Ga", 0.1667, 0.3333, 0.3834], ["Ga", 0.3333, 0.6667, 0.3834], ["Ga", 0.3333, 0.1667, 0.3834], ["Ga", 0.5, 0.5, 0.3834], ["Ga", 0.6667, 0.8333, 0.3834], ["Ga", 0.5, 0.0, 0.3834], ["Ga", 0.6667, 0.3333, 0.3834], ["Ga", 0.8333, 0.6667, 0.3834], ["Ga", 0.8333, 0.1667, 0.3834], ["N", 0.1667, 0.6667, 0.3695], ["N", 0.3333, 1.0, 0.3695], ["N", 0.1667, 0.1667, 0.3695], ["N", 0.3333, 0.5, 0.3695], ["N", 0.5, 0.8333, 0.3695], ["N", 0.5, 0.3333, 0.3695], ["N", 0.6667, 0.6667, 0.3695], ["N", 0.8333, 1.0, 0.3695], ["N", 0.6667, 0.1667, 0.3695], ["N", 0.8333, 0.5, 0.3695], ["N", 0.0, 0.8333, 0.3695], ["N", 1.0, 0.3333, 0.3695], ["H", 0.3333, 1.0, 0.3474], ["H", 0.1667, 0.1667, 0.3474], ["H", 0.3333, 0.5, 0.3474], ["H", 0.5, 0.8333, 0.3474], ["H", 0.6667, 0.6667, 0.3474], ["H", 0.6667, 0.1667, 0.3474], ["H", 0.8333, 0.5, 0.3474], ["H", 0.0, 0.8333, 0.3474], ["H", 1.0, 0.3333, 0.3474], ["Ga", 0.0042, 0.4996, 0.0018], ["Ga", 0.168, 0.8382, 0.9977], ["Ga", 0.0023, 0.003, 0.0022], ["Ga", 0.1664, 0.332, 0.0027], ["Ga", 0.3328, 0.6635, 0.9979], ["Ga", 0.3316, 0.1684, 0.0041], ["Ga", 0.5031, 0.5013, 0.997], ["Ga", 0.6713, 0.8305, 0.0008], ["Ga", 0.4979, 0.0008, 0.0005], ["Ga", 0.6692, 0.3317, 1.0], ["Ga", 0.8354, 0.6615, 0.0008], ["Ga", 0.8282, 0.162, 0.9998], ["N", 0.1687, 0.6717, 0.0131], ["N", 0.3313, 0.9982, 0.0149], ["N", 0.165, 0.1674, 0.0169], ["N", 0.3382, 0.4996, 0.0137], ["N", 0.5019, 0.8325, 0.0118], ["N", 0.5053, 0.337, 0.0131], ["N", 0.6686, 0.6628, 0.0139], ["N", 0.8328, 0.9999, 0.0147], ["N", 0.6659, 0.1655, 0.0143], ["N", 0.8355, 0.497, 0.0144], ["N", 0.9996, 0.8321, 0.013], ["N", 0.9955, 0.3289, 0.0144], ["Ga", 0.1677, 0.6684, 0.0557], ["Ga", 0.3325, 0.9987, 0.0567], ["Ga", 0.1661, 0.167, 0.0579], ["Ga", 0.3351, 0.5005, 0.0559], ["Ga", 0.4999, 0.8329, 0.0554], ["Ga", 0.5017, 0.3354, 0.0559], ["Ga", 0.6664, 0.6654, 0.0562], ["Ga", 0.8332, 0.0004, 0.0567], ["Ga", 0.6668, 0.1667, 0.0564], ["Ga", 0.8335, 0.4994, 0.0566], ["Ga", 0.0005, 0.833, 0.056], ["Ga", 0.9988, 0.3322, 0.0567], ["N", 0.0, 0.5, 0.0703], ["N", 0.1667, 0.8333, 0.0703], ["N", 0.0, 0.0, 0.0703], ["N", 0.1667, 0.3333, 0.0703], ["N", 0.3333, 0.6667, 0.0703], ["N", 0.3333, 0.1667, 0.0703], ["N", 0.5, 0.5, 0.0703], ["N", 0.6667, 0.8333, 0.0703], ["N", 0.5, 0.0, 0.0703], ["N", 0.6667, 0.3333, 0.0703], ["N", 0.8333, 0.6667, 0.0703], ["N", 0.8333, 0.1667, 0.0703], ["Ga", 0.0, 0.5, 0.1127], ["Ga", 0.1667, 0.8333, 0.1127], ["Ga", 0.0, 0.0, 0.1127], ["Ga", 0.1667, 0.3333, 0.1127], ["Ga", 0.3333, 0.6667, 0.1127], ["Ga", 0.3333, 0.1667, 0.1127], ["Ga", 0.5, 0.5, 0.1127], ["Ga", 0.6667, 0.8333, 0.1127], ["Ga", 0.5, 0.0, 0.1127], ["Ga", 0.6667, 0.3333, 0.1127], ["Ga", 0.8333, 0.6667, 0.1127], ["Ga", 0.8333, 0.1667, 0.1127], ["N", 0.1667, 0.6667, 0.1266], ["N", 0.3333, 1.0, 0.1266], ["N", 0.1667, 0.1667, 0.1266], ["N", 0.3333, 0.5, 0.1266], ["N", 0.5, 0.8333, 0.1266], ["N", 0.5, 0.3333, 0.1266], ["N", 0.6667, 0.6667, 0.1266], ["N", 0.8333, 1.0, 0.1266], ["N", 0.6667, 0.1667, 0.1266], ["N", 0.8333, 0.5, 0.1266], ["N", 0.0, 0.8333, 0.1266], ["N", 1.0, 0.3333, 0.1266], ["Ga", 0.1667, 0.6667, 0.1691], ["Ga", 0.3333, 1.0, 0.1691], ["Ga", 0.1667, 0.1667, 0.1691], ["Ga", 0.3333, 0.5, 0.1691], ["Ga", 0.5, 0.8333, 0.1691], ["Ga", 0.5, 0.3333, 0.1691], ["Ga", 0.6667, 0.6667, 0.1691], ["Ga", 0.8333, 1.0, 0.1691], ["Ga", 0.6667, 0.1667, 0.1691], ["Ga", 0.8333, 0.5, 0.1691], ["Ga", 0.0, 0.8333, 0.1691], ["Ga", 1.0, 0.3333, 0.1691], ["N", 0.0, 0.5, 0.183], ["N", 0.1667, 0.8333, 0.183], ["N", 0.0, 0.0, 0.183], ["N", 0.1667, 0.3333, 0.183], ["N", 0.3333, 0.6667, 0.183], ["N", 0.3333, 0.1667, 0.183], ["N", 0.5, 0.5, 0.183], ["N", 0.6667, 0.8333, 0.183], ["N", 0.5, 0.0, 0.183], ["N", 0.6667, 0.3333, 0.183], ["N", 0.8333, 0.6667, 0.183], ["N", 0.8333, 0.1667, 0.183], ["Ga", 0.0, 0.5, 0.2254], ["Ga", 0.1667, 0.8333, 0.2254], ["Ga", 0.0, 0.0, 0.2254], ["Ga", 0.1667, 0.3333, 0.2254], ["Ga", 0.3333, 0.6667, 0.2254], ["Ga", 0.3333, 0.1667, 0.2254], ["Ga", 0.5, 0.5, 0.2254], ["Ga", 0.6667, 0.8333, 0.2254], ["Ga", 0.5, 0.0, 0.2254], ["Ga", 0.6667, 0.3333, 0.2254], ["Ga", 0.8333, 0.6667, 0.2254], ["Ga", 0.8333, 0.1667, 0.2254], ["N", 0.1667, 0.6667, 0.2393], ["N", 0.3333, 1.0, 0.2393], ["N", 0.1667, 0.1667, 0.2393], ["N", 0.3333, 0.5, 0.2393], ["N", 0.5, 0.8333, 0.2393], ["N", 0.5, 0.3333, 0.2393], ["N", 0.6667, 0.6667, 0.2393], ["N", 0.8333, 1.0, 0.2393], ["N", 0.6667, 0.1667, 0.2393], ["N", 0.8333, 0.5, 0.2393], ["N", 0.0, 0.8333, 0.2393], ["N", 1.0, 0.3333, 0.2393], ["H", 0.3333, 1.0, 0.2615], ["H", 0.1667, 0.1667, 0.2615], ["H", 0.3333, 0.5, 0.2615], ["H", 0.5, 0.8333, 0.2615], ["H", 0.6667, 0.6667, 0.2615], ["H", 0.6667, 0.1667, 0.2615], ["H", 0.8333, 0.5, 0.2615], ["H", 0.0, 0.8333, 0.2615], ["H", 1.0, 0.3333, 0.2615], ["N", 0.3209, 0.8254, 0.6939], ["O", 0.5285, 0.6673, 0.7934], ["N", 0.4874, 0.4824, 0.6543], ["O", 0.6517, 0.6245, 0.9075], ["Al", 0.3324, 0.0506, 0.9451], ["O", 0.0169, 0.6466, 0.6899], ["O", 0.0045, 0.4873, 0.961], ["O", 0.8965, 0.5224, 0.851], ["N", 0.655, 0.8064, 0.6467], ["O", 0.2744, 0.497, 0.8287], ["O", 0.4835, 0.0405, 0.9621], ["Ta", 0.6859, 0.3576, 0.7217], ["Al", 0.3176, 0.0303, 0.8324], ["O", 0.9268, 0.7645, 0.8677], ["Al", 0.1068, 0.0312, 0.7796], ["N", 0.9031, 0.9523, 0.7968], ["Al", 0.4722, 0.4723, 0.9216], ["Ta", 0.0126, 0.2998, 0.6754], ["O", 0.7298, 0.5031, 0.6962], ["Al", 0.5501, 0.5323, 0.8707], ["O", 0.05, 0.8393, 0.7779], ["Al", 0.6847, 0.1621, 0.6672], ["O", 0.4624, 0.1484, 0.9191], ["O", 0.9928, 0.5616, 0.7958], ["Al", 0.6219, 0.1689, 0.9392], ["O", 0.9019, 0.3817, 0.6903], ["O", 0.515, 0.3732, 0.8913], ["O", 0.982, 0.9833, 0.6493], ["O", 0.2835, 0.7505, 0.793], ["O", 0.5352, 0.3353, 0.7435], ["O", 0.8025, 0.8306, 0.6916], ["O", 0.155, 0.4571, 0.9102], ["O", 0.7973, 0.63, 0.6483], ["O", 0.9754, 0.0191, 0.7441], ["O", 0.8349, 0.6249, 0.9597], ["O", 0.0743, 0.2417, 0.818], ["O", 0.4914, 0.6887, 0.6938], ["Al", 0.7286, 0.6856, 0.9419], ["Ta", 0.8997, 0.081, 0.8231], ["Ta", 0.2262, 0.4758, 0.8725], ["O", 0.7743, 0.1098, 0.9594], ["Al", 0.3429, 0.6004, 0.7186], ["O", 0.4823, 0.438, 0.8362], ["O", 0.6672, 0.9885, 0.6876], ["Al", 0.5474, 0.2209, 0.8848], ["N", 0.7091, 0.2193, 0.9038], ["N", 0.1339, 0.4635, 0.7669], ["O", 0.62, 0.1986, 0.6999], ["O", 0.1799, 0.3406, 0.6509], ["Al", 0.3122, 0.2126, 0.8927], ["Ta", 0.8418, 0.0036, 0.9384], ["O", 0.3032, 0.6263, 0.9601], ["O", 0.3791, 0.1314, 0.8655], ["N", 0.4095, 0.5157, 0.7437], ["O", 0.1466, 0.3265, 0.9631], ["Ta", 0.2736, 0.2906, 0.8251], ["Al", 0.024, 0.1758, 0.8802], ["Al", 0.2147, 0.8625, 0.7201], ["Al", 0.0731, 0.8758, 0.9259], ["Al", 0.8341, 0.5089, 0.8144], ["Al", 0.0293, 0.5374, 0.7172], ["Al", 0.6072, 0.6037, 0.8176], ["O", 0.732, 0.9244, 0.9065], ["O", 0.1652, 0.607, 0.865], ["O", 0.178, 0.8846, 0.9577], ["Al", 0.1277, 0.1244, 0.7192], ["O", 0.2801, 0.1493, 0.6516], ["N", 0.9127, 0.0115, 0.8609], ["N", 0.851, 0.1636, 0.6509], ["O", 0.5323, 0.0188, 0.6476], ["O", 0.6336, 0.9599, 0.7674], ["Al", 0.6477, 0.1762, 0.8211], ["O", 0.2919, 0.2803, 0.7051], ["O", 0.2243, 0.1594, 0.7531], ["N", 0.1069, 0.9456, 0.706], ["N", 0.7589, 0.6091, 0.8024], ["O", 0.1931, 0.8561, 0.8419], ["Al", 0.1283, 0.9764, 0.6654], ["Al", 0.1669, 0.1898, 0.9442], ["Al", 0.8322, 0.9918, 0.6714], ["O", 0.1928, 0.0564, 0.9173], ["O", 0.17, 0.5093, 0.7033], ["O", 0.8812, 0.1743, 0.7736], ["Al", 0.1147, 0.7148, 0.7782], ["O", 0.7052, 0.3326, 0.9595], ["Ta", 0.6476, 0.6605, 0.6685], ["O", 0.3248, 0.3734, 0.7872], ["O", 0.9786, 0.306, 0.8698], ["O", 0.0121, 0.0386, 0.963], ["O", 0.8925, 0.4996, 0.9078], ["Al", 0.5688, 0.6835, 0.7551], ["O", 0.7701, 0.3297, 0.8022], ["O", 0.8952, 0.8374, 0.9228], ["O", 0.6609, 0.2736, 0.8533], ["O", 0.3255, 0.715, 0.6459], ["O", 0.122, 0.7808, 0.9034], ["N", 0.2104, 0.2741, 0.8688], ["Ta", 0.8417, 0.3581, 0.8792], ["Ta", 0.7982, 0.8215, 0.8777], ["Ta", 0.0709, 0.7134, 0.8661], ["N", 0.2317, 0.1098, 0.8123], ["Al", 0.907, 0.8626, 0.7221], ["O", 0.3534, 0.9552, 0.7486], ["Al", 0.8576, 0.4848, 0.9449], ["O", 0.0066, 0.1477, 0.9179], ["N", 0.6566, 0.7036, 0.8524], ["Al", 0.8576, 0.7719, 0.7838], ["Ta", 0.3101, 0.5435, 0.7837], ["O", 0.4153, 0.7305, 0.7509], ["N", 0.996, 0.1525, 0.6966], ["O", 0.7246, 0.3344, 0.6485], ["O", 0.7274, 0.8264, 0.9624], ["Al", 0.1663, 0.7035, 0.6651], ["Al", 0.1571, 0.4808, 0.9469], ["O", 0.1562, 0.8476, 0.6474], ["Ta", 0.444, 0.9025, 0.7741], ["N", 0.7599, 0.7839, 0.7507], ["Al", 0.3246, 0.3201, 0.6675], ["O", 0.1211, 0.6986, 0.7403], ["O", 0.3009, 0.1672, 0.9657], ["Ta", 0.4806, 0.8468, 0.6744], ["O", 0.0234, 0.5442, 0.645], ["N", 0.8674, 0.4188, 0.7425], ["O", 0.4698, 0.045, 0.8106], ["O", 0.4089, 0.542, 0.8887], ["Al", 0.8618, 0.5096, 0.6673], ["O", 0.7319, 0.083, 0.8271], ["Al", 0.3698, 0.331, 0.7442], ["O", 0.3124, 0.3167, 0.9235], ["Al", 0.8143, 0.9881, 0.7633], ["Ta", 0.9353, 0.3668, 0.7746], ["O", 0.5485, 0.5356, 0.9569]]}, "definitions": "The barrier for holes is the channel's valence edge less the insulator's, and that for electrons is the insulator's conduction edge less the channel's. By our own rule, the glass's valence edge passes over one filled level for every 20 anions, which in oxides usually puts it 0.2 to 0.7 eV under the highest, and with nitrogen can put it further. Its conduction edge passes over up to as many empty levels that are spread over fewer than ten atoms.", "run_times": ["r²SCAN and HSE06 on the channel's crystal (4 atoms): 11 s on 16 vCPUs (Intel Xeon).", "melt, quench and vibrations of the glass with PET-MAD, 6 runs (116 atoms): 1,038 to 3,293 s each on 4 vCPUs (AMD EPYC, Intel Xeon).", "r²SCAN relaxation of the glass in the DFT code, 6 runs (116 atoms): 190 to 523 s each on 16 vCPUs (Intel Xeon).", "levels of the glass in the DFT code, once with HSE06 and twice with dielectric-dependent PBE0, 6 runs (116 atoms): 250 to 415 s each on 16 vCPUs (Intel Xeon).", "melt and quench of the insulator on the channel with PET-MAD, 10 runs (300 atoms): 1,375 to 2,218 s each on 16 vCPUs (AMD EPYC).", "r²SCAN relaxation of the stack in the DFT code, 10 runs (390 atoms): 388 to 850 s each on 16 vCPUs (Intel Xeon)."]}